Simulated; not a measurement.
{"formula": "Gd3FeO6", "space_group": "Cmc2_1", "property": "effective masses", "method": {"name": "r²SCAN+U without spin–orbit coupling or phonons, as the bare bands' conductivity masses, averaged over each edge's carriers at 300 K", "program": "The DFT code and BoltzTraP2 26.3.1"}, "notes": ["A carrier's mass is the harmonic mean over directions.", "The distance to the next band is the least at one k-point, among the states within 0.1 eV of the edge.", "The masses are averaged over magnetic domains.", "A density-of-states mass is that of one band with both spins which would hold as many carriers.", "Spin–orbit coupling on its heavy atoms can change the masses markedly.", "The moments are held in their order, which a real crystal may have lost at 300 K. Another order, even of nearly the same energy, can halve or double a heavy mass.", "These masses can depend strongly on the U, and with the same U two codes differed by a quarter in one of our tests. Real carriers in such a crystal may hop as small polarons, which are left out.", "Coordinates of k are in the reciprocal axes of the conventional cell.", "The remaining notes are on the crystal's structure and ground state.", "In our tests on oxides, the gap in r²SCAN with a U missed measured ones by 0.5 eV on average, and was about as often too wide as too narrow.", "r²SCAN+U can choose the wrong magnetic order, or give one to a crystal that really has none."], "caution": "Some of these results are doubtful; see the notes after them.", "structure": {"cell": {"a": 8.974, "b": 11.26, "c": 5.505}, "sites": [["Gd", "4a", 0, 0.1031, 0], ["Gd", "8b", 0.1927, 0.3943, 0.0451], ["Fe", "4a", 0, 0.3081, 0.5762], ["O", "4a", 0, 0.284, 0.2372], ["O", "4a", 0, 0.4605, 0.7251], ["O", "8b", 0.1571, 0.2372, 0.7536], ["O", "8b", 0.1603, 0.0152, 0.2734]], "relaxed_in": "r²SCAN+U (U = 2.5 eV on Fe)", "starting_structure": "a calculated one from the Materials Project"}, "values": {"electron_mass_mₑ": 11, "electron_masses_by_direction_mₑ": {"along c": 7.1, "along a": 10, "along b": 28}, "electron_density_of_states_mass_mₑ": 12, "effective_density_of_conduction_states_at_300_K_per_cm3": 1.1e+21, "conduction_bottom_at": "near k = (0.46, 0.5, 0.37)", "distance_to_the_next_conduction_band_of_its_spin_eV": 0.0, "distance_to_the_conduction_bottom_of_the_other_spin_eV": 1.1, "hole_mass_mₑ": 6.4, "hole_masses_by_direction_mₑ": {"along c": 3.1, "along b": 10, "along a": 20}, "hole_density_of_states_mass_mₑ": 8.0, "effective_density_of_valence_states_at_300_K_per_cm3": 5.7e+20, "valence_top_at": "zone-boundary point k = (0, 1, 0)", "distance_to_the_next_valence_band_of_its_spin_eV": 0.0, "distance_to_the_valence_top_of_the_other_spin_eV": 0.0}, "ground_state": {"method": "r²SCAN+U", "program": "dft", "energy_above_hull_meV_per_atom": 9, "magnetic_order": "ferrimagnetic", "kind_of_order_is_decided_in_this_method": false}, "notes_on_the_results": {"notes": ["HSE06 puts the conduction bottom near k = (0, 0.03, 0.3), so the electrons' masses may differ from these.", "HSE06 puts the valence top at zone-boundary point k = (0.5, 0.5, 0), so the holes' masses may differ from these.", "The remaining notes are on the crystal's structure and ground state.", "The magnetic order is undecided, since the lowest states are too close to rank with confidence.", "The gap depends on the order: in r²SCAN+U and on the same k-points, another state, with opposed spins and no net moment, has a gap that is 0.09 eV wider."], "on_the_method": {"known_error": "We have no test on magnets or on bands as narrow as its electrons' and holes', whose masses depend strongly on the functional and the U, and whose real carriers often hop as small polarons."}}, "run_times": {"this_property": ["r²SCAN+U single point with band energies, 9 runs (20 atoms, 180 k-points, spin-polarised): from 48 s (bands at 2 k-points) to 3.5 min (bands at 150 k-points) on 16 vCPUs (AMD EPYC), summing to 16 min.", "BoltzTraP2, band interpolation and Boltzmann transport (20 atoms, 23 bands, 579 irreducible k-points): 11 s on 4 vCPUs (Intel Xeon).", "Together these used 4.3 vCPU-hours."]}}